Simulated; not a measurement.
{"material": "R-3m Ti₅Al₂C₃(0001) on P6/mmm YCu₅(10-10)", "family": "joints between two conductors", "design": {"substrate": "YCu5", "film": "Ti5Al2C3", "fit": 1}, "method": "One abrupt interface between two stoichiometric slabs in vacuum, at 0 K, with the film strained to the substrate. Indices are on the axes of each space group's standard setting. Each crystal was relaxed beforehand in r²SCAN+rVV10 in VASP. The learned potential PET-MAD ranked its faces and endings, and with D3 chose the arrangement, and but for magnetic metals and some other magnets set the film's thinning and inner displacements and each slab's far face, which DFT holds as they are. r²SCAN+rVV10 in our DFT code (PAW, 480 eV, dipole correction) relaxed up to 6 Å on each side of the interface, and the same atoms of each slab alone, for up to three pairs of endings. The values are those of the pair with the highest work of separation less the cost of its two cuts, which is the potential's less what the bare slabs gain in DFT.", "check_against_measurements": {"summary": "The works were compared with published values for 30 pairs. The 6 pairs of solid elements, whose values rest on estimated surface energies, were 0.27 J/m² off (root mean square), but the 24 of a metal on a carbide, nitride or boride, mostly measured as liquid drops and then raised by 28% (the median by which the solid metals' calculated surface energies exceed their liquids' measured surface tensions), were 1.3 J/m² too high on average, and their differences hardly beat predicting none (1.15 against 1.26 J/m²). The work functions of 41 faces, nearly all of elements, were 0.31 eV off, and 0.11 eV too low on average. Works between other compounds, and the distance, are unchecked. About a fifth of the library was added after this comparison: most of its magnets, ordered alloys and semimetals, every crystal of over 24 atoms, and those with Pr, Nd or a noble gas.", "properties": {"work of separation": {"bar": "missed, with an error in a change of 1.18 J/m², against a bar of 0.45 and 1.44 for predicting no change", "least_change_taken_as_resolved": "1.45 J/m²"}, "contact potential": {"bar": "missed, with an error in a change of 0.41 eV, against a bar of 0.30 and 0.82 for predicting no change", "least_change_taken_as_resolved": "0.45 eV"}}}, "warnings": ["Nothing tests how far the two crystals would react in time, or whether this interface could be grown. Other faces, endings or oxygen contents can give very different values."], "substrate": {"formula": "YCu5", "space_group": "P6/mmm", "lattice_lengths_A": [4.995, 4.995, 4.01], "face": "(10-10)", "cells_in_the_ending": 1, "outer_planes_before_relaxing": "Cu, Cu₂ at 0.7 Å, Cu at 1.4 Å, YCu at 2.9 Å", "on_the_relaxed_bare_face": "each element's outermost atom lies at a depth of 0.0 Å for Cu and 2.7 Å for Y", "bare_work_function_eV": 4.35}, "film": {"formula": "Ti5Al2C3", "space_group": "R-3m", "lattice_lengths_A": [3.061, 3.061, 48.44], "face": "(0001)", "cells_in_the_ending": 1, "outer_planes_before_relaxing": "Ti, C at 1.1 Å, Ti at 2.4 Å", "on_the_relaxed_bare_face": "each element's outermost atom lies at a depth of 0.0 Å for Ti, 1.0 Å for C and 7.0 Å for Al", "note": "The lattice lengths are the unstrained crystal's, and the bare levels the strained film's.", "bare_work_function_eV": 4.83}, "fit": "10 cells of Ti₅Al₂C₃(0001) on 4 of YCu₅(10-10), with [41-50] along [0001], in 80.1 Å² and 172 atoms; the film is strained by +2.3% and −3.5% in the plane and +0.5% along its normal", "values": {"work_of_separation_J_per_m2": 3.55, "shortest_distance_across_A": 2.29, "contact_potential_eV": 0.47}, "standard_errors": {}, "definitions": {"work_of_separation_J_per_m2": "The energy to part the interface into two relaxed slabs, with the film still strained.", "shortest_distance_across_A": "The shortest distance between an atom of the substrate and one of the film.", "contact_potential_eV": "The film's work function less the substrate's, on the bare faces that join."}, "search": ["the learned potential PET-MAD, with D3's dispersion, relaxed 48 placings of 6 pairs of endings, and has a work of separation of 4.03 J/m² for this one", "YCu₅ ends, before relaxing and in one cell of its face, in Cu, Cu₂ at 0.7 Å, Cu at 1.4 Å, YCu at 2.9 Å", "Ti₅Al₂C₃ ends, before relaxing and in one cell of its face, in Ti, C at 1.1 Å, Ti at 2.4 Å"], "other_endings": ["in the same DFT with YCu₅ ending in YCu, Cu at 1.4 Å, Cu₂ at 2.2 Å, Cu at 2.9 Å, which ranks 0.63 J/m² behind: contact potential +1.44 eV and work of separation 2.92 J/m², with a bare work function of 3.39 eV for YCu₅ and Ti–Cu nearest across (its joined cell's furthest atom, of Cu, moved 0.29 Å)", "in the same DFT with Ti₅Al₂C₃ ending in Al, Ti at 2.3 Å, which ranks 0.76 J/m² behind: contact potential −0.07 eV and work of separation 2.81 J/m², with a bare work function of 4.28 eV for Ti₅Al₂C₃ and Al–Cu nearest across (its joined cell's furthest atom, of Al, moved 0.95 Å)"], "bonding": "shortest distance across 2.29 Å (Ti–Cu, the film's atom first); contacts within 1.17 times their covalent radii and 0.7 Å of both atoms' shortest: Ti–Cu 41.2 per nm² at 2.29–3.33 Å", "structure": {"cell_A": [[-8.02, 0.0, 0.0], [-4.01, -9.99, 0.0], [0.0, 0.0, 40.32]], "symbols": "Y Cu Cu Cu Cu Cu Y Cu Cu Cu Cu Cu Y Cu Cu Cu Cu Cu Y Cu Cu Cu Cu Cu Y Cu Cu Cu Cu Cu Y Cu Cu Cu Cu Cu Y Cu Cu Cu Cu Cu Y Cu Cu Cu Cu Cu Y Cu Cu Cu Cu Cu Y Cu Cu Cu Cu Cu Y Cu Cu Cu Cu Cu Y Cu Cu Cu Cu Cu Al Ti C Ti Al Ti C Ti C Ti Al Ti C Ti Al Ti C Ti C Ti Al Ti C Ti Al Ti C Ti C Ti Al Ti C Ti Al Ti C Ti C Ti Al Ti C Ti Al Ti C Ti C Ti Al Ti C Ti Al Ti C Ti C Ti Al Ti C Ti Al Ti C Ti C Ti Al Ti C Ti Al Ti C Ti C Ti Al Ti C Ti Al Ti C Ti C Ti Al Ti C Ti Al Ti C Ti C Ti", "substrate_atoms": 72, "positions_from_the_learned_potential_A": [[-8.02, -2.5, 6.73], [-6.02, -5.0, 6.71], [-8.02, -4.99, 8.1], [-6.02, -3.74, 8.8], [-6.02, -1.26, 8.8], [-8.02, -2.5, 9.52], [-8.02, -4.99, 10.95], [-6.02, -2.5, 10.95], [-8.02, -2.5, 12.37], [-6.02, -1.25, 13.09], [-6.02, -3.75, 13.09], [-8.01, -0.03, 13.79], [-8.02, -2.48, 15.21], [-6.05, -4.98, 15.2], [-8.01, -4.99, 16.88], [-5.96, -3.67, 17.24], [-5.91, -1.25, 17.51], [-7.99, -2.53, 17.89], [-4.01, -2.5, 6.73], [-2.01, -5.0, 6.71], [-4.01, -4.99, 8.1], [-2.01, -3.74, 8.8], [-2.01, -1.26, 8.8], [-4.01, -2.5, 9.52], [-4.01, -4.99, 10.95], [-2.01, -2.5, 10.95], [-4.01, -2.5, 12.37], [-2.01, -1.25, 13.09], [-2.01, -3.75, 13.09], [-8.03, -9.95, 13.8], [-3.99, -2.4, 15.15], [-9.98, -4.99, 15.2], [-4.01, -4.99, 16.6], [-1.95, -3.91, 17.4], [-2.01, -1.34, 17.43], [-3.89, -2.77, 17.78], [-8.02, -7.49, 6.73], [-2.01, -0.0, 6.71], [-8.02, -9.99, 8.1], [-6.02, -8.73, 8.8], [-6.02, -6.25, 8.8], [-8.02, -7.49, 9.52], [-8.02, -9.99, 10.95], [-6.02, -7.49, 10.95], [-8.02, -7.49, 12.37], [-6.02, -6.24, 13.09], [-6.02, -8.74, 13.09], [-8.02, -5.0, 13.78], [-8.03, -7.51, 15.23], [-2.0, -0.0, 15.3], [-7.99, -9.95, 17.08], [-6.01, -8.64, 17.41], [-6.07, -6.1, 17.37], [-8.04, -7.46, 17.91], [-4.01, -7.49, 6.73], [-6.02, -0.0, 6.71], [-4.01, -9.99, 8.1], [-10.03, -8.73, 8.8], [-10.03, -6.25, 8.8], [-4.01, -7.49, 9.52], [-4.01, -9.99, 10.95], [-10.03, -7.49, 10.95], [-4.01, -7.49, 12.37], [-10.03, -6.24, 13.09], [-10.03, -8.74, 13.09], [-4.01, -4.99, 13.84], [-4.04, -7.58, 15.14], [-6.02, -0.0, 15.32], [-0.03, -0.02, 17.09], [-10.13, -8.71, 17.48], [-10.06, -6.32, 17.22], [-4.12, -7.21, 17.78], [-2.93, -6.32, 33.61], [-2.26, -4.68, 31.37], [-3.99, -5.02, 30.21], [-2.92, -6.36, 29.06], [-2.25, -4.71, 26.81], [-2.92, -6.37, 24.51], [-3.99, -5.02, 23.43], [-2.27, -4.69, 22.12], [-2.92, -6.33, 20.81], [-4.0, -4.99, 19.65], [-5.34, -8.32, 33.61], [-4.66, -6.68, 31.37], [-6.4, -7.02, 30.21], [-5.33, -8.36, 29.06], [-4.65, -6.71, 26.81], [-5.33, -8.36, 24.51], [-6.4, -7.01, 23.43], [-4.66, -6.67, 22.13], [-5.32, -8.36, 20.86], [-6.35, -7.02, 19.77], [-8.14, -7.32, 33.61], [-7.47, -5.68, 31.37], [-9.2, -6.02, 30.21], [-8.13, -7.36, 29.06], [-7.46, -5.71, 26.81], [-8.13, -7.37, 24.51], [-9.21, -6.02, 23.43], [-7.47, -5.68, 22.11], [-8.13, -7.34, 20.8], [-9.22, -5.98, 19.73], [-0.93, -1.32, 33.61], [-4.26, -9.68, 31.37], [-1.99, -0.03, 30.21], [-0.92, -1.37, 29.06], [-4.25, -9.7, 26.81], [-0.92, -1.37, 24.51], [-1.99, -0.02, 23.44], [-4.27, -9.69, 22.16], [-0.94, -1.34, 20.85], [-6.01, -9.99, 19.75], [-3.73, -0.32, 33.61], [-7.07, -8.68, 31.37], [-8.8, -9.02, 30.21], [-3.72, -0.37, 29.06], [-7.06, -8.71, 26.81], [-3.72, -0.37, 24.51], [-8.8, -9.01, 23.44], [-7.07, -8.67, 22.14], [-3.71, -0.34, 20.87], [-8.82, -9.04, 19.78], [-10.55, -9.32, 33.61], [-9.88, -7.68, 31.37], [-3.59, -8.02, 30.21], [-10.54, -9.36, 29.06], [-9.87, -7.71, 26.81], [-10.54, -9.36, 24.51], [-3.59, -8.01, 23.44], [-9.86, -7.66, 22.14], [-10.53, -9.36, 20.9], [-3.56, -8.05, 19.86], [-3.33, -3.32, 33.61], [-2.66, -1.68, 31.37], [-4.39, -2.02, 30.21], [-3.32, -3.36, 29.06], [-2.65, -1.71, 26.81], [-3.32, -3.37, 24.51], [-4.4, -2.03, 23.44], [-2.66, -1.68, 22.15], [-3.36, -3.35, 20.83], [-4.45, -1.95, 19.86], [-6.14, -2.32, 33.61], [-5.47, -0.69, 31.37], [-7.2, -1.03, 30.21], [-6.13, -2.36, 29.06], [-5.46, -0.71, 26.81], [-6.13, -2.37, 24.51], [-7.2, -1.03, 23.44], [-5.47, -0.69, 22.17], [-6.18, -2.36, 20.85], [-7.23, -0.97, 19.77], [-5.74, -5.32, 33.61], [-5.07, -3.68, 31.37], [-6.8, -4.02, 30.21], [-5.73, -5.36, 29.06], [-5.05, -3.71, 26.81], [-5.73, -5.37, 24.51], [-6.81, -4.03, 23.43], [-5.07, -3.7, 22.13], [-5.72, -5.34, 20.8], [-6.82, -4.0, 19.73], [-8.54, -4.32, 33.61], [-7.87, -2.68, 31.37], [-1.59, -3.02, 30.21], [-8.53, -4.36, 29.06], [-7.86, -2.71, 26.81], [-8.53, -4.37, 24.51], [-1.59, -3.03, 23.44], [-7.88, -2.69, 22.14], [-8.55, -4.34, 20.8], [-1.65, -2.97, 19.77]], "relaxed_positions_A": [[-8.02, -2.5, 6.73], [-6.02, -5.0, 6.71], [-8.02, -4.99, 8.1], [-6.02, -3.74, 8.8], [-6.02, -1.26, 8.8], [-8.02, -2.5, 9.52], [-8.02, -4.99, 10.95], [-6.02, -2.5, 10.95], [-8.02, -2.5, 12.37], [-6.02, -1.25, 13.09], [-6.02, -3.75, 13.09], [-8.01, -0.03, 13.8], [-8.01, -2.49, 15.23], [-6.05, -4.99, 15.22], [-8.01, -4.99, 16.92], [-5.96, -3.68, 17.28], [-5.9, -1.25, 17.52], [-7.99, -2.53, 17.91], [-4.01, -2.5, 6.73], [-2.01, -5.0, 6.71], [-4.01, -4.99, 8.1], [-2.01, -3.74, 8.8], [-2.01, -1.26, 8.8], [-4.01, -2.5, 9.52], [-4.01, -4.99, 10.95], [-2.01, -2.5, 10.95], [-4.01, -2.5, 12.37], [-2.01, -1.25, 13.09], [-2.01, -3.75, 13.09], [-8.03, -9.96, 13.8], [-3.98, -2.41, 15.17], [-9.98, -5.0, 15.23], [-4.01, -5.0, 16.65], [-1.96, -3.92, 17.44], [-2.02, -1.36, 17.44], [-3.89, -2.75, 17.79], [-8.02, -7.49, 6.73], [-2.01, -0.0, 6.71], [-8.02, -9.99, 8.1], [-6.02, -8.73, 8.8], [-6.02, -6.25, 8.8], [-8.02, -7.49, 9.52], [-8.02, -9.99, 10.95], [-6.02, -7.49, 10.95], [-8.02, -7.49, 12.37], [-6.02, -6.24, 13.09], [-6.02, -8.74, 13.09], [-8.02, -5.0, 13.78], [-8.03, -7.51, 15.24], [-2.0, -0.0, 15.32], [-7.99, -9.95, 17.1], [-6.01, -8.64, 17.43], [-6.07, -6.1, 17.41], [-8.05, -7.47, 17.92], [-4.01, -7.49, 6.73], [-6.02, -0.0, 6.71], [-4.01, -9.99, 8.1], [-10.03, -8.73, 8.8], [-10.03, -6.25, 8.8], [-4.01, -7.49, 9.52], [-4.01, -9.99, 10.95], [-10.03, -7.49, 10.95], [-4.01, -7.49, 12.37], [-10.03, -6.24, 13.09], [-10.03, -8.74, 13.09], [-4.01, -4.99, 13.84], [-4.05, -7.58, 15.17], [-6.02, 0.0, 15.34], [-0.04, -0.04, 17.14], [-10.14, -8.72, 17.5], [-10.05, -6.32, 17.27], [-4.13, -7.23, 17.8], [-2.93, -6.32, 33.63], [-2.25, -4.68, 31.39], [-3.99, -5.02, 30.23], [-2.92, -6.36, 29.08], [-2.24, -4.71, 26.82], [-2.92, -6.37, 24.53], [-3.99, -5.02, 23.44], [-2.26, -4.69, 22.14], [-2.92, -6.34, 20.84], [-3.99, -5.01, 19.69], [-5.33, -8.32, 33.63], [-4.66, -6.68, 31.39], [-6.39, -7.02, 30.23], [-5.32, -8.36, 29.08], [-4.65, -6.71, 26.82], [-5.32, -8.37, 24.53], [-6.39, -7.01, 23.44], [-4.65, -6.67, 22.16], [-5.32, -8.37, 20.88], [-6.35, -7.02, 19.79], [-8.14, -7.32, 33.63], [-7.47, -5.68, 31.39], [-9.2, -6.02, 30.23], [-8.13, -7.36, 29.08], [-7.46, -5.71, 26.82], [-8.13, -7.37, 24.53], [-9.2, -6.01, 23.44], [-7.46, -5.69, 22.14], [-8.13, -7.35, 20.82], [-9.22, -5.99, 19.76], [-0.92, -1.33, 33.63], [-4.26, -9.68, 31.39], [-1.98, -0.03, 30.23], [-0.91, -1.37, 29.08], [-4.25, -9.71, 26.82], [-0.91, -1.37, 24.53], [-1.99, -0.02, 23.46], [-4.26, -9.69, 22.18], [-0.93, -1.35, 20.87], [-6.0, -10.0, 19.77], [-3.73, -0.33, 33.63], [-7.07, -8.68, 31.39], [-8.8, -9.02, 30.23], [-3.72, -0.37, 29.08], [-7.06, -8.71, 26.82], [-3.72, -0.37, 24.53], [-8.8, -9.01, 23.45], [-7.07, -8.68, 22.16], [-3.71, -0.35, 20.87], [-8.82, -9.04, 19.79], [-10.55, -9.32, 33.63], [-9.87, -7.68, 31.39], [-3.59, -8.02, 30.23], [-10.54, -9.36, 29.08], [-9.86, -7.71, 26.82], [-10.54, -9.37, 24.53], [-3.59, -8.01, 23.45], [-9.86, -7.67, 22.17], [-10.53, -9.37, 20.9], [-3.57, -8.04, 19.87], [-3.33, -3.32, 33.63], [-2.66, -1.69, 31.39], [-4.39, -2.03, 30.23], [-3.32, -3.37, 29.08], [-2.64, -1.71, 26.82], [-3.32, -3.37, 24.53], [-4.39, -2.02, 23.46], [-2.66, -1.69, 22.17], [-3.35, -3.36, 20.86], [-4.45, -1.97, 19.87], [-6.13, -2.32, 33.63], [-5.46, -0.69, 31.39], [-7.2, -1.03, 30.23], [-6.12, -2.37, 29.08], [-5.45, -0.72, 26.82], [-6.12, -2.37, 24.53], [-7.2, -1.03, 23.46], [-5.47, -0.69, 22.19], [-6.16, -2.36, 20.88], [-7.23, -1.0, 19.79], [-5.73, -5.32, 33.63], [-5.06, -3.68, 31.39], [-6.79, -4.02, 30.23], [-5.72, -5.36, 29.08], [-5.05, -3.71, 26.82], [-5.72, -5.37, 24.53], [-6.8, -4.02, 23.45], [-5.07, -3.7, 22.15], [-5.72, -5.34, 20.82], [-6.82, -3.99, 19.75], [-8.54, -4.32, 33.63], [-7.87, -2.69, 31.39], [-1.58, -3.03, 30.23], [-8.53, -4.36, 29.08], [-7.86, -2.71, 26.82], [-8.53, -4.37, 24.53], [-1.59, -3.02, 23.45], [-7.88, -2.69, 22.16], [-8.54, -4.36, 20.83], [-1.63, -2.98, 19.79]], "largest_force_eV_per_A": 0.07}, "run_times": ["structure search with the learned potential PET-MAD and D3 (172 atoms): 352 s on 16 vCPUs (AMD EPYC).", "r²SCAN+rVV10 relaxation of a slab in our DFT code, 7 runs (72 to 172 atoms): 87 to 1,464 s each on 16 vCPUs (Intel Xeon).", "r²SCAN+rVV10 single point of a slab in our DFT code, 7 runs (72 to 172 atoms): 100 to 958 s each on 16 vCPUs (Intel Xeon)."]}